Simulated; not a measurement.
{"formula": "K2MnHfSe4", "space_group": "P2/m", "property": "magnetic ground state among collinear orders", "method": {"name": "r²SCAN+rVV10", "program": "dft", "known_error": "On insulators without a U in our tests, it told rightly whether a magnet has a net moment or is an antiferromagnet in 124 of 135, missed measured ordered moments by 0.4 μB on average, and gave an order to 9 of 22 that really have none. Its competing phases and elements may have used any of our builds. Put on one zero, their energies agreed within 0.13 meV per atom in nine of ten, but about one magnetic run in fifty ended in another state."}, "notes": ["The moments are spins alone, and a site's is that within a sphere whose radius is about 0.4 of its atom's shortest bond.", "The values with spin–orbit coupling rest on a further run, with no atom moved and the spins started along c. All the others leave it out.", "Without a U, the gap in r²SCAN+rVV10 of a compound with moments on an open d shell can be several times too narrow."], "caution": "Some of these results are doubtful; see the notes after them.", "structure": {"cell": {"a": 6.907, "b": 3.944, "c": 7.827, "beta": 107.26}, "sites": [["K", "1a", 0, 0, 0], ["K", "1e", 0.5, 0.5, 0], ["Mn", "1f", 0, 0.5, 0.5], ["Hf", "1g", 0.5, 0, 0.5], ["Se", "2m", 0.2368, 0, 0.6914], ["Se", "2n", 0.2755, 0.5, 0.3]], "relaxed_in": "r²SCAN+rVV10", "starting_structure": "a calculated one from the Alexandria database"}, "values": {"magnetic_order": "antiferromagnetic", "kind_of_order_is_decided_in_this_method": true, "net_moment_μB_per_formula_unit": 0.0, "site_moments_μB": {"Mn": [4.43, -4.43]}, "with_spin_orbit": {"sizes_of_spin_moments_μB": {"Mn": 4.42}}, "without_it_on_the_same_k_points": {"sizes_of_spin_moments_μB": {"Mn": 4.43}}, "list_of_orders": [{"order": "spins opposed in none of the Mn–Mn pairs at 3.94 Å, all at 6.91 Å and none at 7.83 Å", "energy_meV_per_magnetic_atom": -8.6}, {"order": "the ground state's order (spins opposed in all of the Mn–Mn pairs at 3.94 Å, none at 6.91 Å and none at 7.83 Å)", "energy_meV_per_magnetic_atom": -8.4}, {"order": "spins opposed in none of the Mn–Mn pairs at 3.94 Å, all at 6.91 Å and all at 7.83 Å", "energy_meV_per_magnetic_atom": -8.3}, {"order": "spins opposed in all of the Mn–Mn pairs at 3.94 Å, none at 6.91 Å and all at 7.83 Å", "energy_meV_per_magnetic_atom": -8.3}, {"order": "parallel spins", "energy_meV_per_magnetic_atom": 0}]}, "ground_state": {"method": "r²SCAN+rVV10", "program": "dft", "energy_above_hull_meV_per_atom": 22}, "notes_on_the_results": {"notes": ["By their coarse meshes of k-points, the list's energies can be several meV off.", "Spins are opposed in all of the Mn–Mn pairs at 3.94 Å. The spins form alternating (010) layers, 3.9 Å apart.", "This is the lowest state found from eight collinear starts. The list's distances and energies, per Mn, are from rougher runs with fewer k-points, on the structure relaxed from parallel spins. With the full k-points, and relaxed only where that promised a gain, this state lies 8.1 meV per Mn below parallel spins. Relaxing this order promised next to no gain, so its structure is the one to which the parallel start relaxed. The order that is lowest in the list has no final run to set against this one, so the pattern of the opposed spins is in doubt. The list leaves out further states, from −1.7 up."]}}